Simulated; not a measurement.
{"formula": "Cu3VS4", "space_group": "P-43m", "property": "vacancy", "of": {"defect": "V vacancy", "charge": 0}, "method": {"name": "r²SCAN supercell, relaxed in a fixed cell", "program": "dft", "known_error": "In 25 pure metals the vacancy's energy was 0.3 eV from the measured one on average and up to 1.1 eV off, and five vacancies other than O's in compounds with a gap were 0.2 to 1.1 eV too low; no alloy or metallic compound was checked, and of magnetic compounds only two oxides, whose O vacancies were 0.3 and 0.9 eV too high."}, "notes": ["It is in a supercell of 64 atoms that repeats every 10.8 Å.", "In the compound the chemical potential of V is at most its element's, and wherever it is lower, the vacancy costs less by as much.", "Only the neutral defect was calculated, though in a crystal with a gap a charged one may cost less.", "The remaining notes are on the crystal's structure and ground state.", "r²SCAN puts Cu's and Ag's filled d levels too high, so such a compound's gap is typically 0.6 to 1.1 eV too narrow, and can close."], "structure": {"cell": {"a": 5.375}, "sites": [["Cu", "3c", 0, 0.5, 0.5], ["V", "1b", 0.5, 0.5, 0.5], ["S", "4e", 0.2632, 0.2632, 0.2632]], "relaxed_in": "r²SCAN", "starting_structure": "a measured one from the Crystallography Open Database"}, "values": {"formation_energy_with_its_atom_put_in_its_element_eV": 6.12, "the_same_with_no_atom_moved_eV": 6.56, "element_as": "bcc V (space group Im-3m)", "change_of_net_moment_muB": 1.0}, "ground_state": {"method": "r²SCAN", "program": "dft", "energy_above_hull_meV_per_atom": 0, "magnetic_order": "none"}, "notes_on_the_results": {"notes": ["Relaxing moves the nearest atoms: 4 S by 0.01 Å inwards.", "The crystal's gap in r²SCAN is 1.19 eV, and the vacancy leaves 5.0 empty states about 0.3 eV above the valence band. Its filled levels lie up to about 0.1 eV above the valence band.", "A learned potential (PET-OMat) gave DFT its first guess. It also pushed the atoms around this vacancy to look for other minima, and the lowest that it reached in that way led DFT to a higher form. Three further starting structures for DFT had a new bond or two between the vacancy's anions, or one anion moved into the empty site. Those gave no clearly lower form. Also relaxed: the same site from a pushed guess, 0.25 eV higher (its largest move is S's 0.84 Å and its shortest new contact is S–S at 2.14 Å); the same site from a starting structure with an anion in the empty site, 0.70 eV higher (its largest move is S's 1.45 Å and its shortest new contact is S–S at 2.10 Å)."]}, "run_times": {"this_property": ["The learned potential PET-OMat, relaxations of a supercell with a vacancy (63 atoms, 1 defect position): 46 s on 16 vCPUs (AMD EPYC).", "r²SCAN relaxation in a fixed cell, 11 runs (4 k-points): from 11 s (63 atoms, 4 steps) to 56 s (63 atoms, spin-polarised, 7 steps) on 16 vCPUs (AMD EPYC), summing to 5.9 min.", "r²SCAN single point, 7 runs: from 4 s (8 atoms, 32 k-points) to 3.6 min (63 atoms, 4 k-points, spin-polarised) on 4 vCPUs (AMD EPYC), summing to 9.3 min.", "r²SCAN single point, 11 runs (63 atoms, spin-polarised): from 18 s (4 k-points) to 39 s (3×3×3 k-mesh) on 16 vCPUs (AMD EPYC), summing to 5.2 min.", "Together these used 3.8 vCPU-hours.", "Its runs, timed or not, include those on the perfect crystal, but not any shared ones behind its element's energy."]}}